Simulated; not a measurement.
{"formula": "La3NiAl4", "space_group": "Pmmn", "property": "Bader charges", "method": {"name": "r²SCAN, with Bader's analysis of the density", "program": "our DFT code", "known_error": "In our tests on over 100 crystals, our DFT code's and VASP's mean charges of an element differed by 0.01 e in the median, and by about 0.3 e at most, in perchlorates, where our DFT code's match a calculation with all the electrons."}, "notes": ["Sites are numbered by element in the order of the structure's list, and are given only where an element's atoms differ by 0.05 e or more.", "A Bader charge is not an oxidation state: in a salt it's usually smaller, and in an alloy it also counts how the atoms share the space.", "Our own script averages the atoms' charges, and gives any maximum of the density on a bond between two like atoms of a non-metal or metalloid to those atoms.", "Electrons between the atoms, as in an electride, count as an atom's unless the density has a maximum there."], "structure": {"origin_choice": 2, "cell": {"a": 5.768, "b": 11.042, "c": 6.143}, "sites": [["La", "2a", 0.25, 0.25, 0.0345], ["La", "4e", 0.25, 0.5148, 0.6989], ["Ni", "2b", 0.25, 0.75, 0.816], ["Al", "4e", 0.25, 0.626, 0.1763], ["Al", "4f", 0.0059, 0.25, 0.522]], "relaxed_in": "r²SCAN", "starting_structure": "a calculated one from the Alexandria database"}, "values": {"mean_charges_e": {"La": 1.2, "Ni": -1.83, "Al": -0.44}, "charges_of_unlike_sites_e": {"La1": 1.31, "La2": 1.14, "Al1": -0.59, "Al2": -0.29}, "mean_basin_volumes_Å3": {"La": 25.6, "Ni": 22.4, "Al": 24.1}}, "ground_state": {"method": "r²SCAN", "program": "our DFT code", "energy_above_hull_meV_per_atom": 86, "magnetic_order": "none"}, "run_times": {"this_property": ["Our DFT code, r²SCAN single point with Bader charges (16 atoms, 252 k-points): 44 s on 16 vCPUs (Intel Xeon)."]}}